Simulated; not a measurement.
{"material": "amorphous SiO₂/largely crystalline HfO₂ with an oxide layer of 75% Ga and 25% W", "family": "dipole layers between amorphous silica and largely crystalline hafnia", "design": {"dopant": "W", "codopant": "Ga", "share": 75}, "added_cations_1e14_per_cm2": {"Ga": 5.44, "W": 1.81}, "method": "Learned potentials made this structure. NEP89 quenched the two films, and PET-MAD relaxed them, and then, with every mass set to 25 u, melted the middle of the stack at 5000 K, held it at 3200 K for 4.5 ps, cooled it to 1400 K in 9 ps and then to 100 K, and relaxed it. r²SCAN at 500 eV (PAW, Γ point, dipole correction) then relaxed it for up to 12 steps, towards 0.12 eV/Å. Atoms tagged 0 stayed where the potentials put them, and those tagged 2 moved as one body. The undoped stacks' and crystalline oxides' values were calculated beforehand in the DFT code, with the same PAW files. A threshold shift is the vacuum step of a blank, which is the same stack with a layer of HfO₂, less this stack's.", "check_against_measurements": "This method missed its check: for six elements, differences between mean shifts were 0.32 V off, where 0.25 was allowed and predicting no change gives 0.44. That supports a large change's direction, and not its size. The other quantities are unchecked. No measured shift was compared for Ga. No measured shift was compared for W.", "limits": "There is no silicon channel, gate metal or fixed charge, and the layer was put at the interface by hand. The potentials have no explicit long-range electrostatics. PET-MAD's energies favour large dipoles more than r²SCAN's do, so it probably exaggerates differences between layers. The slab's free faces can set its gap. The melt's height is fixed by an assumed volume for each oxide, which the added thickness mostly repeats.", "note": "This is one small glass. Its step scatters from glass to glass by 0.6 to 1.2 V, depending on the layer, so only the mean of many is a prediction. A state's shares are as the DFT code divides it among the atoms, and another division would give other shares.", "zero_of_the_shifts": "The blank only adds HfO₂ to HfO₂, which should shift nothing, yet its vacuum step lies 0.26 ± 0.05 V from that of the stack with no layer, for an unknown cause. So the zero of these shifts is unsure by about that much, and those from the blank were mostly more negative than the measured ones.", "threshold_shift_of_all_cells_V": {"mean": 0.185, "standard_error": 0.071, "cells": 127, "mean_from_the_stack_with_no_layer": 0.453}, "r2SCAN": {"vacuum_step_hafnia_less_silica_eV": -2.457, "slab_gap_eV": 3.65, "highest_filled_state_shares": {"O": 0.95, "Si": 0.01, "Hf": 0.01, "Ga": 0.04, "W": 0.0}, "lowest_empty_state_shares": {"O": 0.38, "Si": 0.0, "Hf": 0.06, "Ga": 0.02, "W": 0.54}, "threshold_shift_V": 1.035, "largest_force_left_eV_per_angstrom": 0.06, "dopants": {"Ga": {"effective_coordination_number": 3.9, "oxygen_bond_angstrom": 1.856, "share_of_its_oxygens_on_Si": 0.41, "share_of_its_oxygens_on_Hf": 0.45}, "W": {"effective_coordination_number": 4.65, "oxygen_bond_angstrom": 1.838, "share_of_its_oxygens_on_Si": 0.3, "share_of_its_oxygens_on_Hf": 0.3}}, "Si_O_Si_bridges": 41, "oxygens_on_one_Si": 14, "O_O_bonds": 0}, "structure_from_the_learned_potentials": {"cell_angstrom": [10.5, 10.5, 29.0], "elements": "O O Si O O O O O O Si Si O Si Si Si O O O Si O O O Si O O O Si Si O O Si O O O Si O Si O O Si O O O O O Si O Si O Si Si O O Si Si Si O O O O O Si O O O O Si Si O O O O Hf Hf O Hf O O Hf O Hf O O Hf Hf O Hf O Hf O O O O O O Hf O O O O O Hf O Hf O O Hf Hf O O Hf O O O O O O O O O Hf O O O O Hf O O Hf Hf Hf O O Hf O Hf Hf O O O O O Hf O O Ga Ga Ga O Ga O O O O Ga O O W W O O O O Ga O O O", "tags": "10000100011111010100010000011110100100011101110110011100100100010010101011121212111122212122221111112211112121212221212212112212111122222222112211111111111111111111111", "positions_angstrom": [[5.38, 4.481, 10.2], [2.27, 1.735, 8.399], [4.449, 5.534, 6.201], [8.019, 7.15, 5.209], [8.524, 3.012, 6.433], [9.394, 5.68, 9.973], [5.318, 6.712, 5.461], [0.569, 9.319, 8.649], [6.514, 10.289, 7.699], [2.85, 0.748, 9.65], [0.611, 7.488, 12.4], [5.689, 8.591, 9.6], [8.171, 1.998, 12.054], [3.551, 6.925, 12.67], [6.81, 8.898, 8.517], [9.391, 0.974, 12.127], [5.598, 1.404, 5.836], [8.322, 9.051, 9.148], [6.651, 0.181, 6.101], [6.735, 7.722, 7.407], [9.37, 0.597, 7.852], [5.767, 5.137, 15.205], [8.494, 4.187, 7.546], [1.124, 5.967, 8.324], [9.398, 8.479, 6.9], [2.342, 7.92, 7.178], [1.857, 1.486, 6.811], [9.631, 4.035, 10.124], [4.32, 1.02, 10.364], [6.24, 0.314, 16.33], [9.123, 6.652, 14.719], [7.057, 4.287, 8.246], [3.919, 5.435, 12.142], [2.818, 5.676, 6.107], [5.484, 4.293, 8.591], [1.245, 5.016, 15.168], [4.62, 2.615, 6.334], [8.17, 0.663, 5.664], [8.886, 5.684, 7.13], [5.321, 8.272, 11.125], [0.986, 6.922, 10.925], [6.048, 6.822, 11.448], [1.88, 10.378, 6.579], [0.316, 9.016, 12.324], [8.654, 3.248, 11.099], [0.549, 5.816, 9.843], [4.791, 5.529, 7.797], [4.6, 0.218, 16.321], [4.394, 1.26, 12.996], [1.972, 9.331, 7.813], [1.638, 6.504, 6.858], [6.704, 1.473, 11.554], [4.528, 7.352, 13.848], [5.468, 5.281, 11.614], [9.27, 1.555, 6.529], [6.573, 7.714, 5.787], [0.744, 4.268, 10.437], [0.367, 1.914, 6.252], [4.869, 4.063, 5.602], [5.644, 9.647, 11.927], [4.868, 2.918, 7.935], [9.285, 6.987, 6.247], [3.149, 9.836, 8.805], [6.337, 4.505, 12.756], [9.59, 3.572, 8.574], [6.321, 9.27, 5.314], [5.237, 0.741, 11.707], [9.541, 9.507, 8.156], [1.753, 0.71, 10.831], [3.066, 2.214, 6.014], [10.008, 6.747, 13.358], [0.346, 6.641, 5.856], [5.177, 4.13, 19.584], [8.635, 4.612, 19.57], [4.551, 7.995, 19.028], [3.143, 0.773, 22.254], [6.57, 0.565, 20.087], [8.393, 9.864, 21.775], [4.994, 9.816, 19.73], [6.642, 7.459, 23.788], [7.364, 9.096, 15.968], [4.959, 5.547, 18.209], [10.28, 5.873, 20.083], [3.14, 1.826, 18.249], [10.143, 6.02, 22.265], [3.139, 4.646, 23.739], [8.396, 3.356, 23.362], [7.019, 3.003, 15.987], [4.894, 8.607, 23.359], [6.663, 5.684, 20.145], [1.394, 7.136, 21.973], [4.892, 1.891, 21.968], [4.893, 7.138, 21.97], [3.141, 9.897, 23.722], [1.733, 8.136, 18.742], [8.289, 9.957, 19.546], [10.037, 0.593, 20.063], [0.241, 1.31, 16.244], [7.109, 3.39, 19.117], [10.496, 9.368, 17.242], [10.141, 7.458, 23.788], [3.143, 6.02, 22.265], [3.184, 0.331, 20.132], [1.444, 4.408, 19.692], [1.423, 0.743, 18.398], [10.229, 3.254, 19.868], [6.642, 6.023, 22.262], [10.216, 1.93, 18.237], [10.147, 2.206, 23.782], [3.232, 3.241, 19.758], [8.393, 8.61, 23.36], [9.892, 8.61, 19.72], [8.398, 4.615, 21.782], [1.397, 1.89, 21.963], [1.388, 9.862, 21.775], [1.586, 3.201, 17.838], [6.645, 9.902, 23.731], [8.05, 8.724, 17.754], [4.898, 9.863, 21.776], [10.148, 4.648, 23.739], [1.175, 9.786, 19.703], [3.143, 2.203, 23.788], [2.983, 5.793, 20.109], [6.762, 8.573, 19.895], [4.888, 4.612, 21.783], [4.892, 3.356, 23.363], [5.939, 7.73, 16.615], [6.643, 4.649, 23.733], [3.164, 6.768, 18.342], [10.186, 7.294, 18.224], [6.521, 7.095, 18.57], [1.199, 5.745, 18.012], [8.392, 7.139, 21.971], [10.145, 0.771, 22.255], [6.643, 2.209, 23.784], [1.393, 8.606, 23.36], [6.643, 0.773, 22.256], [3.145, 7.456, 23.791], [10.142, 9.9, 23.73], [8.394, 1.89, 21.968], [8.524, 5.091, 14.741], [1.327, 8.688, 15.165], [1.396, 3.355, 23.361], [1.393, 4.611, 21.78], [3.612, 1.532, 16.075], [0.587, 0.294, 12.15], [4.874, 6.735, 15.476], [1.612, 6.816, 15.232], [10.05, 6.874, 16.067], [0.589, 4.405, 16.687], [3.196, 6.77, 16.292], [5.086, 2.484, 18.22], [4.098, 9.771, 15.133], [7.844, 7.608, 14.726], [6.85, 2.14, 17.652], [2.002, 7.008, 13.251], [8.342, 1.06, 18.083], [0.231, 10.106, 15.612], [7.057, 4.049, 14.512], [9.056, 9.942, 15.02], [1.381, 0.517, 13.942], [9.538, 3.763, 17.485], [8.402, 6.212, 18.302], [3.201, 0.629, 14.194], [4.244, 10.436, 17.892], [3.733, 7.967, 11.43], [7.867, 2.646, 13.544]]}, "structure_after_r2SCAN": {"cell_angstrom": [10.5, 10.5, 29.0], "elements": "O O Si O O O O O O Si Si O Si Si Si O O O Si O O O Si O O O Si Si O O Si O O O Si O Si O O Si O O O O O Si O Si O Si Si O O Si Si Si O O O O O Si O O O O Si Si O O O O Hf Hf O Hf O O Hf O Hf O O Hf Hf O Hf O Hf O O O O O O Hf O O O O O Hf O Hf O O Hf Hf O O Hf O O O O O O O O O Hf O O O O Hf O O Hf Hf Hf O O Hf O Hf Hf O O O O O Hf O O Ga Ga Ga O Ga O O O O Ga O O W W O O O O Ga O O O", "tags": "10000100011111010100010000011110100100011101110110011100100100010010101011121212111122212122221111112211112121212221212212112212111122222222112211111111111111111111111", "positions_angstrom": [[5.34, 4.496, 10.185], [2.27, 1.735, 8.399], [4.449, 5.534, 6.201], [8.019, 7.15, 5.209], [8.524, 3.012, 6.433], [9.383, 5.756, 9.912], [5.318, 6.712, 5.461], [0.569, 9.319, 8.649], [6.514, 10.289, 7.699], [2.912, 0.772, 9.6], [0.582, 7.648, 12.23], [5.65, 8.64, 9.549], [8.172, 2.112, 11.974], [3.508, 7.051, 12.529], [6.81, 8.898, 8.517], [9.422, 1.13, 12.018], [5.598, 1.404, 5.836], [8.32, 9.051, 9.152], [6.651, 0.181, 6.101], [6.735, 7.722, 7.407], [9.37, 0.597, 7.852], [5.826, 5.329, 15.072], [8.494, 4.187, 7.546], [1.124, 5.967, 8.324], [9.398, 8.479, 6.9], [2.342, 7.92, 7.178], [1.857, 1.486, 6.811], [9.614, 4.119, 10.095], [4.406, 1.067, 10.224], [6.258, 0.492, 16.056], [9.1, 6.81, 14.488], [7.057, 4.287, 8.246], [3.868, 5.535, 12.076], [2.818, 5.676, 6.107], [5.484, 4.293, 8.591], [1.223, 5.227, 14.901], [4.62, 2.615, 6.334], [8.17, 0.663, 5.664], [8.886, 5.684, 7.13], [5.295, 8.348, 11.067], [0.991, 7.062, 10.786], [6.009, 6.89, 11.385], [1.88, 10.378, 6.579], [0.282, 9.173, 12.188], [8.591, 3.396, 11.062], [0.534, 5.878, 9.815], [4.791, 5.529, 7.797], [4.622, 0.426, 16.04], [4.459, 1.44, 12.831], [1.972, 9.331, 7.813], [1.638, 6.504, 6.858], [6.758, 1.52, 11.44], [4.509, 7.531, 13.663], [5.415, 5.36, 11.549], [9.27, 1.555, 6.529], [6.573, 7.714, 5.787], [0.713, 4.353, 10.459], [0.367, 1.914, 6.252], [4.869, 4.063, 5.602], [5.63, 9.725, 11.864], [4.868, 2.918, 7.935], [9.285, 6.987, 6.247], [3.149, 9.836, 8.805], [6.309, 4.582, 12.663], [9.59, 3.572, 8.574], [6.321, 9.27, 5.314], [5.287, 0.824, 11.577], [9.541, 9.507, 8.156], [1.892, 0.785, 10.845], [3.066, 2.214, 6.014], [9.956, 6.886, 13.12], [0.346, 6.641, 5.856], [5.194, 4.375, 19.297], [8.674, 4.832, 19.248], [4.577, 8.233, 18.762], [3.175, 1.012, 21.936], [6.604, 0.803, 19.762], [8.425, 10.104, 21.457], [5.023, 10.059, 19.423], [6.673, 7.699, 23.471], [7.38, 9.29, 15.681], [4.991, 5.78, 17.917], [10.302, 6.107, 19.78], [3.167, 2.088, 17.926], [10.174, 6.26, 21.947], [3.171, 4.886, 23.421], [8.428, 3.595, 23.044], [7.047, 3.192, 15.869], [4.926, 8.847, 23.042], [6.683, 5.922, 19.845], [1.426, 7.376, 21.655], [4.923, 2.131, 21.651], [4.925, 7.378, 21.653], [3.172, 10.136, 23.404], [1.765, 8.366, 18.459], [8.337, 10.163, 19.239], [10.078, 0.827, 19.752], [0.202, 1.561, 15.977], [7.128, 3.603, 18.916], [10.523, 9.674, 17.079], [10.173, 7.698, 23.47], [3.175, 6.259, 21.948], [3.212, 0.567, 19.833], [1.464, 4.643, 19.382], [1.473, 1.011, 18.107], [10.271, 3.481, 19.598], [6.674, 6.262, 21.944], [10.244, 2.148, 17.96], [10.178, 2.446, 23.464], [3.247, 3.497, 19.441], [8.425, 8.85, 23.042], [9.924, 8.833, 19.469], [8.43, 4.854, 21.464], [1.429, 2.13, 21.645], [1.42, 10.102, 21.457], [1.591, 3.439, 17.531], [6.677, 10.142, 23.414], [8.102, 8.94, 17.453], [4.93, 10.103, 21.458], [10.179, 4.888, 23.422], [1.214, 10.028, 19.377], [3.175, 2.442, 23.471], [3.013, 6.028, 19.811], [6.793, 8.817, 19.593], [4.92, 4.852, 21.465], [4.924, 3.595, 23.046], [5.945, 7.956, 16.372], [6.675, 4.889, 23.416], [3.197, 7.014, 18.067], [10.202, 7.538, 17.957], [6.549, 7.326, 18.29], [1.214, 5.982, 17.718], [8.423, 7.379, 21.653], [10.177, 1.011, 21.938], [6.675, 2.448, 23.467], [1.425, 8.846, 23.042], [6.675, 1.013, 21.939], [3.177, 7.696, 23.473], [10.174, 10.14, 23.412], [8.426, 2.13, 21.651], [8.554, 5.236, 14.547], [1.339, 8.877, 15.036], [1.427, 3.595, 23.043], [1.425, 4.851, 21.462], [3.66, 1.767, 15.79], [0.589, 0.438, 12.014], [4.905, 6.899, 15.268], [1.614, 7.01, 15.031], [10.031, 7.092, 15.821], [0.571, 4.633, 16.417], [3.213, 6.928, 16.043], [5.116, 2.699, 17.985], [4.08, 9.963, 14.892], [7.811, 7.753, 14.482], [6.874, 2.322, 17.498], [1.967, 7.197, 13.096], [8.375, 1.272, 17.818], [0.263, 10.332, 15.391], [7.074, 4.193, 14.38], [9.102, 10.087, 14.801], [1.389, 0.691, 13.792], [9.532, 4.013, 17.269], [8.423, 6.451, 18.02], [3.208, 0.838, 13.958], [4.246, 10.67, 17.606], [3.697, 8.063, 11.279], [7.861, 2.733, 13.468]]}, "run_times": ["melt and quench of 2 cells with the learned potential PET-MAD, 64 runs (167 atoms): 2,090 to 6,713 s each on 4 vCPUs (AMD EPYC, Intel Xeon).", "r²SCAN relaxation, 127 runs (167 atoms): 114 to 1,337 s each on 16 vCPUs (AMD EPYC, Intel Xeon).", "HSE06 single point, 4 runs (167 atoms): 432 to 1,443 s each on 16 vCPUs (AMD EPYC, Intel Xeon)."]}